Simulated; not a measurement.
{"film": "amorphous In–Zn oxide (In:Zn = 1:2)", "defect": "one H in an oxygen vacancy", "method": "Plane-wave PAW DFT in VASP 6.6.1, with the potentials In_d, Ga_d_GW, Zn, O and H, at 450 eV, in a periodic amorphous cell of about 72 metal atoms, made self-consistent at the one k-point (¼, ¼, ¼). Each run begins with a rough one in PBEsol, which in a charged cell gives a BRMIX warning, as it starts from neutral atoms. Every run is a single point at a structure that r²SCAN relaxed in our DFT code, in a cell that a learned potential had quenched. A defect's structure is a minimum from a search about one site. It needn't be the lowest there, nor its charge the stable one. The cell has one defect for about 100 O, and a uniform background cancels any charge. Its O are matched to the perfect film's by the least movement, which also names any vacant site, and a distance from the defect is from the nearest of that site and its H. r²SCAN and LAK are meta-GGAs, and HSE06 is a screened hybrid. A hyperfine coupling, as ESR or ENDOR sees it, is between the cell's one unpaired electron and a nucleus, with the atoms at rest, scalar relativity and no spin–orbit coupling. It has an isotropic (Fermi contact) part and a dipolar one, and its principal values include both. The core's polarisation is included for O, and left out for the metals. The nuclear g-factors are 5.586 for ¹H, −0.758 for ¹⁷O, 1.231 for ¹¹⁵In, 1.344 for ⁶⁹Ga and 0.350 for ⁶⁷Zn, from PySCF's table. An atom's spin is that within its own sphere, so the atoms' spins add up to less than one, and H's small sphere holds only about 37% of a neutral H atom's. The spread is the share of the atoms over which the spin lies, by the participation ratio of their spins' sizes. The pattern's standard deviation is that in field of all the ESR lines together, resolved splittings included, from the couplings of all the cell's In, Ga and H, taken as those isotopes, over all directions, at a g of 2 and in a much greater field. It isn't one line's width, and where one nucleus gives most of it, ESR may see separate lines. In, Ga and Zn count as bonded to O within 2.65, 2.35 and 2.5 Å, and to H within 2.45, 2.2 and 2.25, and H to O within 1.3.", "film's_making": "The film is modelled by 7 cubic, periodic and stoichiometric cells of 156 atoms, with no surface and no hydrogen of their own. A learned potential cooled each from a melt, at 10 K/ps from 1,900 to 700 K, at no pressure. 1 more of this film's cells was dropped for beginning to crystallise. r²SCAN relaxed the cells to zero pressure, though a cube keeps a shear stress of about 1 GPa, and aged them: it put a vacancy (neutral, and +2) or a proton at each O, or a hydride beside each metal atom, relaxed, undid that and relaxed again, and kept any form that was over 0.04 eV lower with no O–O or metal–metal bond. A wider search can still find lower ones. A sputtered or ALD film isn't made so, and its structure may differ.", "known_errors": "Such a form is almost never the stable one, and many sites have none. Of about 2,100, 99% lay over the mean of the two neighbouring charges in HSE06, and a neutral H atom by 1.7 to 3.2 eV. In eight small radicals in r²SCAN, each element's largest principal values were on average within 3% of those of PySCF with all electrons. In another, whose spin lies in a p orbital of O, r²SCAN's isotropic part there was 50% too large, and HSE06's 4%. At a Zn with spin in its d shell, the core's term that is left out can exceed the isotropic coupling. In six defects' cells in r²SCAN, four k-points moved the largest isotropic coupling by at most 3%, though in three the gap closed, so a larger cell, which wasn't tried, might not hold the electron so. LAK's and HSE06's values are at r²SCAN's structure, and would differ at their own. No second code has repeated a film.", "lab_check": "Against the largest principal values at ten nuclei, of interstitial Zn in ZnSe, H in CaF₂, muonium in MgO and the radicals ZnH, GaO and InO, HSE06's median miss was 5%, with eight within 30%, which passes our bars of 15% and three quarters. r²SCAN's was 5%, and LAK's 6%. But the only Ga and In among them, in GaO and InO, were 46 and 68% too small in HSE06, 30 and 44% in r²SCAN, and 10 and 12% in LAK. We found no measured coupling of a vacancy, or in a film.", "series": "Hyperfine couplings: single H atoms in oxygen vacancies in amorphous In–Zn oxide (In:Zn = 1:2)", "cell": {"name": "cell 5, site 111", "atoms_with_no_defect": "In24 Zn48 O84", "side_Å": 12.48, "film's_density_g/cm³": 6.17}, "charge": "0", "hydrogen_is": "H on metal", "metals_about_the_vacant_site_in_the_perfect_film": "InZn3", "atoms_within_4_Å_of_the_defect_or_described_below,_by_their_numbers_in_this_cell,_xyz_in_Å": "the vacant site: -0.46 3.62 1.23; H 155: 0.00 0.00 0.00; Zn 40: 0.05 0.47 1.57; Zn 41: 1.26 -1.19 -0.05; In 14: -0.37 3.16 -0.63; Zn 61: -0.34 5.56 1.27; In 0: 1.81 3.48 2.14; O 82: 1.70 3.83 0.01; O 144: -0.23 -2.56 -0.28; In 11: -1.52 2.97 3.55; O 99: 1.78 1.55 1.28; O 90: 0.98 5.37 2.70; O 78: 0.54 2.59 3.64; O 110: -3.11 3.67 2.26; O 93: -2.43 2.38 -0.45; O 135: 1.69 -1.40 -1.92; Zn 54: -1.94 -2.19 0.57; In 8: 0.79 0.21 -2.89; O 107: 0.94 2.15 -1.90; O 112: -1.23 0.53 -2.70; O 109: -1.60 1.04 2.43; O 105: 0.74 -0.85 2.91; Zn 33: -3.09 1.88 1.31; O 152: -3.05 -0.85 -0.29; Zn 56: -2.76 0.68 -1.45; O 73: 2.90 -1.04 0.99; Zn 50: 2.48 2.10 -0.60; O 95: 0.82 -6.10 -0.14; O 91: -1.26 4.56 -1.89; Zn 67: -3.09 4.13 -1.33; In 18: -0.07 -2.81 -2.44; O 151: -1.24 -5.20 1.31; Zn 52: 3.38 0.62 1.92; Zn 44: 2.59 5.45 -0.47; Zn 59: 2.11 -2.27 2.44; O 116: -1.93 -2.39 2.52; In 16: -4.79 3.64 3.67", "about_this_form": ["In r²SCAN this form's highest filled level lies over the conduction edge or within 0.3 eV of it, so in a larger cell the band may take its electrons."], "electrons": "one more than O²⁻, OH⁻, H⁻ and H₂ need", "spin's_spread": {"r²SCAN": 0.076, "LAK": 0.072, "HSE06": 0.061}, "atom_with_the_most_spin_in_its_sphere": {"r²SCAN": "In 14", "LAK": "In 14", "HSE06": "In 14"}, "nuclei,_which_are_any_H_and_the_atoms_with_the_most_spin_or_contact_density": [{"nucleus": "¹H of atom 155", "neighbours_(and_how_many_O_each_metal_has)": "Zn at 1.64 Å (3 O), Zn at 1.73 Å (3 O); nearest O at 2.58 and 2.68 Å", "spin_in_s,_p_and_d": {"r²SCAN": "0.003 0.000 0.000", "LAK": "0.002 0.000 0.000", "HSE06": "0.002 0.000 0.000"}, "isotropic_coupling_MHz": {"r²SCAN": 10.6, "LAK": 9.0, "HSE06": 8.8}, "principal_values_MHz": {"r²SCAN": [9.7, 9.9, 12.4], "LAK": [8.0, 8.2, 10.7], "HSE06": [7.7, 7.9, 10.7]}}, {"nucleus": "¹¹⁵In of atom 14", "neighbours": "O at 2.08, 2.09, 2.22 and 2.27 Å; nearest metal Zn at 2.97 Å", "from_the_defect_Å": 1.92, "in_the_perfect_film": "O at 2.15, 2.18, 2.21, 2.24, 2.28 and 2.28 Å; nearest metal Zn at 3.00 Å", "moved_from_there_Å": 0.49, "spin_in_s,_p_and_d": {"r²SCAN": "0.058 0.042 0.007", "LAK": "0.060 0.047 0.005", "HSE06": "0.071 0.044 0.008"}, "isotropic_coupling_MHz": {"r²SCAN": 1791, "LAK": 1737, "HSE06": 1998}, "principal_values_MHz": {"r²SCAN": [1741, 1747, 1884], "LAK": [1682, 1690, 1839], "HSE06": [1942, 1950, 2102]}}, {"nucleus": "⁶⁷Zn of atom 61", "neighbours": "O at 1.93, 1.96 and 2.00 Å; nearest metal Zn at 2.86 Å", "from_the_defect_Å": 1.95, "in_the_perfect_film": "O at 1.92, 1.94, 2.04 and 2.05 Å; nearest metal In at 2.94 Å", "moved_from_there_Å": 0.09, "spin_in_s,_p_and_d": {"r²SCAN": "0.047 0.043 0.001", "LAK": "0.049 0.046 0.000", "HSE06": "0.047 0.042 0.002"}, "isotropic_coupling_MHz": {"r²SCAN": 212, "LAK": 215, "HSE06": 207}, "principal_values_MHz": {"r²SCAN": [204, 206, 227], "LAK": [206, 208, 232], "HSE06": [199, 200, 223]}}, {"nucleus": "¹⁷O of atom 82", "neighbours_(and_how_many_O_each_metal_has)": "Zn at 1.91 Å (4 O), Zn at 2.00 Å (4 O), In at 2.15 Å (5 O), In at 2.27 Å (4 O)", "from_the_defect_Å": 2.49, "in_the_perfect_film": "Zn at 1.93 Å (4 O), Zn at 1.98 Å (4 O), In at 2.02 Å (5 O), Zn at 2.18 Å (5 O)", "moved_from_there_Å": 2.1, "spin_in_s,_p_and_d": {"r²SCAN": "0.007 0.068 0.000", "LAK": "0.007 0.070 0.000", "HSE06": "0.008 0.070 0.000"}, "isotropic_coupling_MHz": {"r²SCAN": -63.3, "LAK": -66.1, "HSE06": -70.6}, "principal_values_MHz": {"r²SCAN": [-49.8, -50.1, -90.1], "LAK": [-53.0, -53.6, -91.7], "HSE06": [-56.1, -56.3, -99.3]}}, {"nucleus": "¹⁷O of atom 93", "neighbours_(and_how_many_O_each_metal_has)": "Zn at 1.95 Å (4 O), Zn at 1.99 Å (4 O), Zn at 2.06 Å (4 O), In at 2.22 Å (4 O)", "from_the_defect_Å": 2.88, "in_the_perfect_film": "Zn at 1.94 Å (4 O), Zn at 1.97 Å (4 O), Zn at 2.00 Å (4 O), In at 2.24 Å (6 O)", "moved_from_there_Å": 0.31, "spin_in_s,_p_and_d": {"r²SCAN": "0.005 0.048 0.000", "LAK": "0.005 0.051 0.000", "HSE06": "0.006 0.047 0.000"}, "isotropic_coupling_MHz": {"r²SCAN": -45.9, "LAK": -46.2, "HSE06": -50.8}, "principal_values_MHz": {"r²SCAN": [-36.4, -36.6, -64.7], "LAK": [-36.9, -37.3, -64.5], "HSE06": [-41.3, -41.3, -69.8]}}, {"nucleus": "¹¹⁵In of atom 11", "neighbours": "O at 2.10, 2.16, 2.19, 2.20 and 2.23 Å; nearest metal Zn at 2.95 Å", "from_the_defect_Å": 2.63, "in_the_perfect_film": "O at 2.15, 2.16, 2.18, 2.20, 2.35 and 2.48 Å; nearest metal Zn at 2.97 Å", "moved_from_there_Å": 0.22, "spin_in_s,_p_and_d": {"r²SCAN": "0.002 0.001 0.001", "LAK": "0.000 0.000 0.002", "HSE06": "0.002 0.001 0.001"}, "isotropic_coupling_MHz": {"r²SCAN": 48.0, "LAK": 17.6, "HSE06": 51.8}, "principal_values_MHz": {"r²SCAN": [45.0, 45.5, 53.6], "LAK": [14.5, 15.3, 22.8], "HSE06": [48.1, 48.7, 58.6]}}, {"nucleus": "¹¹⁵In of atom 16", "neighbours": "O at 2.05, 2.05, 2.14, 2.19 and 2.35 Å; nearest metal Zn at 2.84 Å", "from_the_defect_Å": 4.97, "in_the_perfect_film": "O at 2.06, 2.08, 2.14, 2.17 and 2.31 Å; nearest metal Zn at 2.82 Å", "moved_from_there_Å": 0.04, "spin_in_s,_p_and_d": {"r²SCAN": "0.001 0.001 0.000", "LAK": "0.001 0.001 0.000", "HSE06": "0.001 0.001 0.000"}, "isotropic_coupling_MHz": {"r²SCAN": 38.7, "LAK": 31.8, "HSE06": 34.5}, "principal_values_MHz": {"r²SCAN": [37.0, 37.3, 41.7], "LAK": [29.9, 30.2, 35.2], "HSE06": [32.9, 33.2, 37.4]}}], "ESR_pattern's_standard_deviation_mT": {"whole": {"r²SCAN": 184.0, "LAK": 178.5, "HSE06": 205.3}, "without_the_nucleus_that_adds_most": {"r²SCAN": 7.5, "LAK": 5.3, "HSE06": 7.2}}, "run_times": ["r²SCAN single point with spin, and hyperfine couplings, in VASP (156 atoms): 1,488 s on 16 vCPUs (AMD EPYC).", "LAK single point with spin, and hyperfine couplings, in VASP (156 atoms): 2,226 s on 16 vCPUs (AMD EPYC).", "HSE06 single point with spin, and hyperfine couplings, in VASP (156 atoms): 2,814 s on 32 vCPUs (AMD EPYC)."]}